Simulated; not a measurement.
{"fragment": "B", "formula": "B", "covered_by": "B*, 11 in the cell, or 10.3 a nm²", "face": "Rh(211)", "about": "Part of a network of reactions for the thermal atomic layer deposition of Rh on itself. The slab was cut from the crystal at rev-vdW-DF2's lattice (a = 3.811 Å), and is 8.4 Å thick, with its lowest 50% of atoms held. It has (111) terraces three atoms wide, between (100) steps. In rev-vdW-DF2's tests of this slab with Cl, CO and an adatom, a finer k-mesh than the energies' moved an energy of adsorption by up to 0.02 eV (1.3%), a wider cell (where the site was the same) by 0.006 eV (0.4%), and more held layers by 0.03 eV (1.7%), where the percentages are of those energies' mean size. The clean slab has no moment in rev-vdW-DF2, but r²SCAN+rVV10 has a magnetic state that is 2 meV an atom lower, which isn't used.", "method": "Plane-wave PAW DFT in our DFT code. rev-vdW-DF2 made the structures and vibrations, from starts that learned potentials proposed, and r²SCAN+rVV10, optB88-vdW and RPBE are single points on those structures. optB88-vdW is close kin to rev-vdW-DF2, so their agreement shows little. RPBE has no dispersion, so it binds large fragments too weakly, to the slab and to each other. A star marks what is adsorbed. Energies are electronic, with no zero-point energy unless they say so. PET-MAD ran with D3 dispersion. The slab is Rh72, with its lowest 36 atoms held, in a cell of 1.07 nm² by 22.5 Å, with a dipole correction. Its k-mesh is 2×2 shifted for structures and 3×3 for energies, which are extrapolated from a Gaussian smearing of 0.2 eV. Each energy had a search for lower electronic states. rev-vdW-DF2's also tested for a magnet, and the other methods have spin only where it found one. In a bond or a structure the slab's atoms are marked (s) and the layer's (l), and z is from the slab's highest atom under the layer alone. Atoms count as bonded within 1.22 times the sum of their covalent radii plus 0.1 Å, and hollows of different stacking aren't told apart. Wavenumbers are with the slab held still, so by the reduced mass the stretch of a bond to one of its atoms is too low, by up to about half where that atom is much the lighter. The layer is held still too, so the stretch of a heavy atom's bond to one of its light atoms can be several times too low. The layer serves as the surface. Its atoms stay near their places in the lowest arrangement found in which all touch the slab, and none of the slab's moves by over about 1.8 Å. Each energy is taken against that layer alone. Whatever the equation names is added to the whole layer. Whether such a layer would form, or last at a process's temperature, isn't tested here.", "the_layer_alone_in_rev-vdW-DF2": {"copies_by_their_bonds": {"B to 5 Rh": 11}, "copies_under_a_slab_atom": 5, "it_rebuilds_the_face": "It moves atoms of the slab by up to about 1.4 Å."}, "known_errors": ["Against 9 binding energies of H, O and small molecules on Ru, Rh and Ir, derived from measurements, the mean absolute error was 0.33 eV (29% of the mean size) in rev-vdW-DF2, 0.49 (43%) in r²SCAN+rVV10, 0.33 (29%) in optB88-vdW and 0.29 (25%) in RPBE. In rev-vdW-DF2, all of them were too strong. RPBE's error is mostly that of NH₃ and two alkanes, which it binds too weakly or not at all. In rev-vdW-DF2, 7 differences between them of over 0.2 eV (0.61 on average) were 25% off, and 100% had the right sign. So rev-vdW-DF2 missed our pass mark (0.2 eV and 25%, with differences under 50% off and 85% right in sign). Trends between faces are barely tested. No measured case had a halogen, a precursor or a large ligand, or was on Mo or a compound.", "No measured case had B, Si, P, a bare cluster or a C–C scission, and the error in an energy of formation grows with each atom.", "That check is of clean faces. Among spectators only two values were checked, water's binding among O on Ru and CO's barrier to burning among O on Rh (with 0.44 of a layer, against the measured 0.5), and the mean absolute error was 0.18 eV (20% of the mean size) in rev-vdW-DF2, 0.33 (37%) in r²SCAN+rVV10, 0.18 (21%) in optB88-vdW and 0.27 (30%) in RPBE. These are too few for a pass.", "A lower arrangement may exist. A fragment that is no step's reactant has seldom had such a start.", "Of 161 random states and tops on covered faces, a search twice as long from another seed found one lower by over 0.1 eV for 29 (18%), by 1.12 eV at most, and only a higher one for 25. It found one for 1 of the 2 that had none.", "In 14 random cases with no spin in the narrower cells, VASP's r²SCAN+rVV10 gave the saddles' heights over their two ends within 0.008 eV of this program's on average (1.0% of their mean size), and 0.04 eV at worst."], "search": "The learned potential PET-MAD relaxed 32 starts. Another learned potential relaxed the lowest again, with more starts. DFT relaxed 5 of the proposed structures.", "reaction": "BH3(g) → B* + 1.5 H2(g)", "its_energy_eV": {"covered": {"rev-vdW-DF2": -1.31, "r²SCAN+rVV10": -1.38, "optB88-vdW": -1.1, "RPBE": -1.09, "range": "0.29 eV, 24% of their mean size (0.28 eV without RPBE)", "signs": "agree"}, "clean": {"rev-vdW-DF2": -2.14, "r²SCAN+rVV10": -2.36, "optB88-vdW": -1.91, "RPBE": -1.82}}, "rise_from_the_clean_face_eV": {"rev-vdW-DF2": 0.82, "r²SCAN+rVV10": 0.98, "optB88-vdW": 0.81, "RPBE": 0.73, "range": "0.25 eV, 30% of their mean size (0.17 eV without RPBE)", "signs": "agree"}, "in_rev-vdW-DF2": {"bonded": "B to 2 B and 4 Rh", "bonded_on_the_clean_face": "B to 5 Rh", "bonds_to_the_slab_Å": {"B1–B(l)": [1.71, 1.71], "B1–Rh(s)": [2.12, 2.12, 2.21, 2.25]}, "bader_charge_e": -0.01, "work_function_eV": {"the_layer_alone": 5.19, "with_it": 5.21}, "structure_Å": "B1 0.00 0.00 0.39; Rh(s) 0.01 0.01 -1.86; Rh(s) -0.06 2.10 0.07; Rh(s) 2.07 0.36 0.07; Rh(s) -1.34 -1.64 -0.22; B(l) 0.78 -1.39 -0.21; B(l) -1.52 0.49 -0.21"}, "run_times": ["a search for a fragment's layers with the learned potential PET-MAD (97 atoms): 4,499 s on 16 vCPUs (AMD EPYC).", "anneals by molecular dynamics, and relaxations with a learned potential, and not DFT (83 atoms): 64 s on one shared H100.", "relaxations with a learned potential, and not DFT, 2 runs (83 to 84 atoms): 1 to 7 s each on one shared H100.", "rev-vdW-DF2 relaxation of a slab in our DFT code, 9 runs (83 to 84 atoms): 64 to 154 s each on 16 vCPUs (AMD EPYC).", "rev-vdW-DF2 single point on a slab in our DFT code, with a search for lower electronic states, 4 runs (83 to 84 atoms): 65 to 535 s each on 16 vCPUs (AMD EPYC, Intel Xeon).", "a search for a fragment's poses with the learned potential PET-MAD (84 atoms): 121 s on 16 vCPUs (AMD EPYC).", "r²SCAN+rVV10 single point on a slab in our DFT code, with a search for lower electronic states, 2 runs (83 to 84 atoms): 138 to 166 s each on 16 vCPUs (AMD EPYC).", "optB88-vdW single point on a slab in our DFT code, with a search for lower electronic states, 2 runs (83 to 84 atoms): 109 to 138 s each on 16 vCPUs (Intel Xeon).", "RPBE single point on a slab in our DFT code, with a search for lower electronic states, 2 runs (83 to 84 atoms): 48 to 155 s each on 16 vCPUs (AMD EPYC, Intel Xeon).", "rev-vdW-DF2 force constants of an adsorbate by finite differences in our DFT code (84 atoms): 164 s on 16 vCPUs (Intel Xeon)."]}